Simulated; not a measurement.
{"formula": "BaTiSi3O9", "space_group": "P-6c2", "property": "relaxed structure and ground state", "method": {"name": "r²SCAN", "program": "dft", "in_general": "The crystal is relaxed with density functional theory in a plane-wave PAW code, using r²SCAN, a meta-GGA functional, with spin. DFT starts from a learned potential's guess (PET-MAD or PET-OMat) where that lies near the starting structure, and from the starting structure too where the guess goes far. A few collinear magnetic orders are tried wherever a moment survives, and the relaxation keeps the starting symmetry unless such an order lowers it. All this is at 0 K, for perfectly ordered crystals, without zero-point energy, spin–orbit coupling, a Hubbard U or long-range dispersion forces."}, "structure": {"cell": {"a": 6.653, "c": 9.797}, "sites": [["Ba", "2a", 0, 0, 0], ["Ti", "2c", "1/3", "2/3", 0], ["Si", "6k", 0.448, 0.0443, 0.25], ["O", "6k", 0.4123, 0.2722, 0.25], ["O", "12l", 0.0969, 0.4211, 0.1131]], "relaxed_in": "r²SCAN", "starting_structure": "a measured one from the Crystallography Open Database", "before_relaxation": {"space_group": "P-6c2", "cell": {"a": 6.641, "c": 9.759}, "sites": [["Ba", "2a", 0, 0, 0], ["Ti", "2c", "1/3", "2/3", 0], ["Si", "6k", 0.4484, 0.0439, 0.25], ["O", "6k", 0.4132, 0.2726, 0.25], ["O", "12l", 0.0969, 0.4213, 0.1128]]}}, "values": {"volume_Å3_per_atom": 13.41, "density_g_per_cm3": 3.66, "formation_energy_eV_per_atom": -3.201, "cohesive_energy_eV_per_atom": 6.51, "band_gap_eV": 3.69, "least_direct_gap_eV": 3.71, "magnetic_order": "none"}, "measured": ["Measured at an unlisted temperature: a = 6.641 Å and c = 9.759 Å (Fischer, Zeitschrift für Kristallographie 129, 222, 1969; COD 9008168). The relaxed volume is 0.8% larger. In the measured cell, the relaxed fractional coordinates put every atom within 0.01 Å of its measured place."], "notes_on_the_results": {"notes": ["Relaxed BaTiSi₃O₉: space group P-6c2, 28 atoms in the primitive cell, 13.41 Å³ per atom, 3.66 g/cm³", "Neighbours: Ba has 12 O (6 at 2.77 and 6 at 3.44 Å). Ti has 6 O at 1.95 Å [TiO₆ octahedron]. Si has 4 O (2 at 1.61, 1 at 1.64 and 1 at 1.65 Å) [SiO₄ tetrahedron, angles 106 to 113°]. O1 has 2 Si at 1.64 and 1.65 Å (133° apart) and 2 Ba at 3.44 Å. O2 has 1 Si at 1.61 Å, 1 Ti at 1.95 Å (Si–O–Ti 137°) and 1 Ba at 2.77 Å. The shortest Si–Si distance is 3.01 Å, Ti–Si 3.31 Å, Ba–Si 3.75 Å and Ba–Ti 3.84 Å.", "Formation energy: −3.201 eV per atom, from bcc Ba (space group Im-3m), ω-Ti (space group P6/mmm, lower in r²SCAN than its usual form), Si (space group Fd-3m) and O₂ molecules.", "Magnetism: no moments survive from a start with parallel spins.", "Band gap (r²SCAN): 3.69 eV, indirect, from M to Γ. The least direct gap is 3.71 eV, at M."]}, "run_times": {"this_calculation": ["r²SCAN single point, 2 runs (28 atoms): 32 s (48 k-points, spin-polarised) and 35 s (144 k-points) on 4 vCPUs (AMD EPYC).", "r²SCAN relaxation (28 atoms, 48 k-points, 6 steps): 13 s on 16 vCPUs (AMD EPYC).", "r²SCAN single point with band energies, 2 runs (28 atoms, 48 k-points): 10 s (bands at 19 k-points) and 18 s (bands at 48 k-points) on 16 vCPUs.", "Together these used 15 vCPU-minutes."]}}